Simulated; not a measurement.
{"what": "The passage of one Nb atom through monolayer 1T-PtS₂ with two S vacancies, one in each face and as close as they can be.", "series": ["Metals through monolayer 1T-PtS₂ with two S vacancies, one in each face and as close as they can be (the metal changes)", "Nb through openings in monolayer 1T-PtS₂ (the opening changes)", "Nb through sheets with two chalcogen vacancies, one in each face and as close as they can be (the sheet changes)"], "method": "Plane-wave PAW DFT in our DFT code, with a smooth cutoff about 570 eV, Gaussian smearing of 0.01 eV, a dipole correction and a search for lower electronic states at each minimum and top. Structures, and every value that names no other method, are from r²SCAN+rVV10 on Γ alone, at its own lattice constant. The values of HSE06+rVV10, rev-vdW-DF2, RPBE are single points at those structures, and not their own minima or saddles. HSE06's rVV10 has our DFT code's own fitted damping. RPBE has no dispersion. Each value under energies includes the change that r²SCAN+rVV10 gave on a Γ-centred 3×3 k-mesh. The periodic cell is neutral, with one guest, and the sheet free-standing, with no substrate, metal film or field. Energies are static, with no zero-point or thermal terms, and with collinear spin and no spin–orbit coupling.", "search": "The learned potential PET-MAD-S 1.6 proposed the structures: it dropped the atom on up to ten spots of each face (or of one, where they're alike) and put it at 16 random places in the sheet, all within 3.3 Å of the defect's middle, and relaxed 11 ways through, of which 3 had their minima relaxed in DFT. The minima and tops given here were then relaxed in r²SCAN+rVV10, with every atom free and the cell fixed, the tops by a climbing elastic band. The atom was also dropped into the widest channel, and straight over the potential's best landing, in r²SCAN+rVV10 itself. The path is the lowest over all those hops, which may be joined through copies by symmetry. Hops that looked far lower than the highest weren't climbed. No search was made for a path on which one of the sheet's atoms goes on in the guest's place, so a lower route may exist. As the faces are alike, r²SCAN+rVV10 also climbed a band, with no proposal, from one or more of the stops on the paths found until then to the same stop turned over, so that the way out could be a copy of the way in. The landings and the path were chosen on the coarser k-mesh. In choosing the deepest minimum, one more within 0.15 eV of the lowest was also compared on the finer one.", "lab_check": "The barriers are unchecked, as we found no measured one for a metal's passage through a known opening. Against related measurements, mostly on supported sheets or bulk crystals, r²SCAN+rVV10 missed two of our marks. Taking a top under the free atom's energy plus 0.3 eV as passable, it gave 4 of 5 reported outcomes (3 of them inferred with DFT's help), but not the only one that was blocked, Au at bilayer silica. For K on graphene it gave a binding 46% (0.46 eV) stronger, and a height just over 7% lower, than those on graphite, against marks of 25% and 7%. It met our marks on 6 bond lengths in graphene's holes (1.2% off on average; 4 are EXAFS fits of N-doped carbon powders) and on adatoms' sites and magnetism (5 of 6 right, but not Co's site).", "known_errors": "The search can miss a lower path or minimum. A second one, with other random starts and twice the effort, moved 5 of 58 random cases' barriers by over 0.1 eV: one down by 0.4 eV (53%), and four up by 8 to 14%. Another learned potential led DFT to a barrier over 0.1 eV lower in 2 of 27 (by 4 to 5%), and to such a deeper minimum in 1 of 28 (by 7% of its binding). Cells about twice as large moved 10 barriers by 0.05 eV on average (1.5% of their mean, but 45% of the smallest), and their binding energies by up to 7%, though the cases that depend most on the k-mesh weren't among them. In 4 cases VASP, on the same structures, differed by up to 0.02 eV in the barrier (at most 8%) and up to 0.13 eV in the binding energy (29% of that one).", "definitions": "A minimum counts if the guest has pulled none of the sheet's atoms from its place and lies within 4.1 Å of the defect's axis, or else only where no other was found. A landing is the lowest such one that an atom dropped from that side relaxed into, which can lie within the sheet, or at which the proposed paths stopped at over 1.8 Å from the middle on that side, if the way from there has the same top. A barrier is the path's top over that landing, so it leaves out the energy to get away again afterwards. The binding energy is the free atom's and the empty sheet's, less that of the deepest minimum that counts, which needn't lie on the path. A height is over the sheet's middle plane, as that lies about the atom. The solid metal is bcc Nb.", "doubts": ["Some of these results are doubtful; see the notes after them."], "empty_sheet": {"cell": "Pt16S30", "unstrained_lattice_constant_A": 3.524, "faces_are_alike": true, "widest_straight_channel_radius_to_the_nuclei_A": 1.9, "cell_moment_muB": {"r²SCAN+rVV10": 0.0, "HSE06+rVV10": 0.0, "rev-vdW-DF2": 0.0, "RPBE": 0.0}, "highest_filled_and_lowest_empty_level_from_the_upper_vacuum_eV": {"r²SCAN+rVV10": [-6.14, -5.29], "HSE06+rVV10": [-6.33, -5.17]}, "about": "This is the lowest form that was found from starts near the plain cut. One whose atoms have hopped to other sites could be lower.", "largest_move_as_the_opening_relaxed_A": 0.17}, "free_atom_moment_muB": {"r²SCAN+rVV10": 5.0, "HSE06+rVV10": 5.0, "rev-vdW-DF2": 5.0, "RPBE": 5.0}, "outcome": "A trap lies on the path, out of which the atom has to climb about 2.6 eV in r²SCAN+rVV10, more than the barrier from above. In its deepest minimum the guest has taken the site of one Pt, which it has pushed 2.0 Å away. That minimum still counts, as that atom keeps at least half of its bonds.", "energies": {"barrier_from_above_eV": {"r²SCAN+rVV10": 0.26, "HSE06+rVV10": 0.36, "rev-vdW-DF2": 0.06, "RPBE": 0.07}, "binding_energy_eV": {"r²SCAN+rVV10": 7.0, "HSE06+rVV10": 7.0, "rev-vdW-DF2": 7.46, "RPBE": 6.49}, "top_over_the_free_atom_eV": {"r²SCAN+rVV10": -5.88, "HSE06+rVV10": -5.9, "rev-vdW-DF2": -6.13, "RPBE": -4.97}, "top_over_the_deepest_minimum_eV": {"r²SCAN+rVV10": 1.12, "HSE06+rVV10": 1.1, "rev-vdW-DF2": 1.34, "RPBE": 1.51}, "deepest_minimum_over_the_solid_metal_eV": {"r²SCAN+rVV10": -0.24}, "top_over_the_solid_metal_eV": {"r²SCAN+rVV10": 0.88}}, "agreement": {"barrier_from_above": "The 4 functionals span 0.30 eV (115% of r²SCAN+rVV10's value), and agree on the sign.", "binding_energy": "The 4 functionals span 0.97 eV (14% of r²SCAN+rVV10's value), and agree on the sign.", "top_over_the_free_atom": "The 4 functionals span 1.16 eV (20% of r²SCAN+rVV10's value), and agree on the sign."}, "landing_from_above": {"height_A": 1.29, "nearest_neighbours_A": {"Pt": [2.43, 2.44, 2.46]}, "guest_hirshfeld_moment_muB": 0.98, "guest_bader_charge_e": 1.36, "largest_move_of_a_sheet_atom_A": 0.27, "cell_moment_muB": {"r²SCAN+rVV10": 1.0, "HSE06+rVV10": 1.0, "rev-vdW-DF2": 1.0, "RPBE": 1.0}, "highest_filled_and_lowest_empty_level_from_the_upper_vacuum_eV": {"r²SCAN+rVV10": [-5.4, -4.85], "HSE06+rVV10": [-5.98, -4.66]}}, "deepest_minimum": {"height_A": -0.19, "nearest_neighbours_A": {"Pt": [2.4, 2.76, 2.94], "S": [2.42, 2.47, 2.59, 2.6]}, "guest_hirshfeld_moment_muB": 0.05, "guest_bader_charge_e": 1.85, "sheet_bonds_opened": ["Pt–S from 2.32 to 2.95 Å", "Pt–S from 2.39 to 3.86 Å", "Pt–S from 2.39 to 3.41 Å"], "largest_move_of_a_sheet_atom_A": 2.02, "cell_moment_muB": {"r²SCAN+rVV10": 1.0, "HSE06+rVV10": 1.0, "rev-vdW-DF2": 1.0, "RPBE": 1.0}, "highest_filled_and_lowest_empty_level_from_the_upper_vacuum_eV": {"r²SCAN+rVV10": [-5.67, -5.19], "HSE06+rVV10": [-6.09, -5.09]}}, "top_of_the_path": {"height_A": 1.14, "nearest_neighbours_A": {"Pt": [2.33, 2.44, 2.49]}, "guest_hirshfeld_moment_muB": 0.12, "guest_bader_charge_e": 1.56, "sheet_bonds_opened": ["Pt–S from 2.41 to 3.01 Å"], "largest_move_of_a_sheet_atom_A": 0.61, "cell_moment_muB": {"r²SCAN+rVV10": 1.0, "HSE06+rVV10": 1.0, "rev-vdW-DF2": 1.0, "RPBE": 1.0}, "highest_filled_and_lowest_empty_level_from_the_upper_vacuum_eV": {"r²SCAN+rVV10": [-5.54, -5.19], "HSE06+rVV10": [-5.87, -5.1]}, "energy_of_bending_the_sheet_alone_eV": 1.71}, "lower_minimum_with_an_atom_of_the_sheet_out_of_its_place": {"under_the_deepest_that_counts_eV": 1.5, "height_A": -0.02, "from_the_axis_A": 2.25, "nearest_neighbours_A": {"S": [2.31, 2.42, 2.44, 2.46], "Pt": [2.44, 3.09, 3.13]}, "sheet_bonds_opened": ["Pt–S from 2.41 to 4.80 Å", "Pt–S from 2.41 to 3.62 Å", "Pt–S from 2.35 to 3.20 Å", "Pt–S from 2.35 to 3.30 Å"], "sheet_bonds_made": ["Pt–Pt from 3.18 to 2.57 Å", "Pt–Pt from 3.39 to 2.57 Å"]}, "path": {"about": "From above to below, in r²SCAN+rVV10, without the finer mesh. Energies count from the landing from above, and the images' include the smearing's entropy.", "steps": [{"minimum_eV": 0.0, "height_A": 1.29, "nearest_neighbours_A": {"Pt": [2.43, 2.44, 2.46]}}, {"hop": "climbed", "top_eV": 0.35, "images_height_A": [1.29, 1.14, 1.08, 0.91, 0.69], "images_eV": [0.0, 0.35, 0.08, -0.39, -0.54], "images_cell_moment_muB": [1.0, 1.0, 1.0, 1.0, 1.0]}, {"minimum_eV": -0.54, "height_A": 0.69, "nearest_neighbours_A": {"S": [2.37, 2.46], "Pt": [2.38, 2.55, 2.79]}}, {"hop": "climbed", "top_eV": -0.51, "images_height_A": [0.69, 0.69, 0.5, 0.16, -0.04], "images_eV": [-0.54, -0.51, -1.48, -2.05, -2.22], "images_cell_moment_muB": [1.0, 1.0, 1.0, 1.0, 1.0]}, {"minimum_eV": -2.22, "height_A": -0.04, "nearest_neighbours_A": {"S": [2.32, 2.41, 2.46, 2.48], "Pt": [2.47, 3.1, 3.13]}}, {"hop": "climbed", "top_eV": -1.08, "images_height_A": [-0.04, 0.13, 0.26, 0.28, 0.35, 0.29, 0.15, 0.04, 0.04], "images_eV": [-2.22, -2.12, -1.56, -1.63, -1.58, -1.32, -1.08, -1.92, -2.22], "images_cell_moment_muB": [1.0, 1.0, 1.0, 1.0, 1.0, 1.0, 1.0, 1.0, 1.0], "its_dips_relaxed": [{"minimum_eV": -1.64, "height_A": 0.3, "nearest_neighbours_A": {"S": [2.31, 2.32, 2.36], "Pt": [2.31, 2.9, 2.95]}}]}, {"minimum_eV": -2.22, "height_A": 0.04, "nearest_neighbours_A": {"S": [2.32, 2.41, 2.46, 2.48], "Pt": [2.47, 3.1, 3.13]}}, {"hop": "a copy of another by symmetry", "top_eV": -0.51, "images_height_A": [0.04, -0.16, -0.5, -0.69, -0.69], "images_eV": [-2.22, -2.05, -1.48, -0.51, -0.54], "images_cell_moment_muB": [1.0, 1.0, 1.0, 1.0, 1.0]}, {"minimum_eV": -0.54, "height_A": -0.69, "nearest_neighbours_A": {"S": [2.37, 2.46], "Pt": [2.38, 2.55, 2.79]}}, {"hop": "a copy of another by symmetry", "top_eV": 0.35, "images_height_A": [-0.69, -0.91, -1.08, -1.14, -1.29], "images_eV": [-0.54, -0.39, 0.08, 0.35, 0.0], "images_cell_moment_muB": [1.0, 1.0, 1.0, 1.0, 1.0]}, {"minimum_eV": 0.0, "height_A": -1.29, "nearest_neighbours_A": {"Pt": [2.43, 2.44, 2.46]}}], "crosses_this_far_from_the_axis_A": 2.2, "higher_paths_tops_eV": [0.88, 1.04, 1.11]}, "structures": {"about": "Cartesian positions in Å, from r²SCAN+rVV10, of the guest and of 24 of the sheet's atoms about its way.", "cell": [[14.094, 0.0, 0.0], [-7.047, 12.206, 0.0], [0.0, 0.0, 16.0]], "empty": ["Pt -0.80 1.38 0.00", "Pt -2.62 4.54 0.00", "S -0.84 3.47 1.19", "S -2.58 2.47 -1.19", "Pt 2.62 -4.54 0.00", "Pt 0.80 -1.38 0.00", "S 2.58 -2.47 1.19", "S 0.84 -3.47 -1.19", "Pt 2.59 1.50 -0.08", "S 4.33 0.50 1.22", "S 2.55 -0.49 -1.29", "Pt 0.87 4.53 -0.05", "S 2.60 3.50 1.22", "S 0.85 2.45 -1.29", "S -0.89 5.57 -1.29", "Pt 4.35 -1.51 -0.05", "S 4.42 2.55 -1.22", "Pt -4.35 1.51 0.05", "S -2.55 0.49 1.29", "S -4.33 -0.50 -1.22", "Pt -0.87 -4.53 0.05", "Pt -2.59 -1.50 0.08", "S -0.85 -2.45 1.29", "S -2.60 -3.50 -1.22"], "landing_from_above": ["Nb 0.92 0.53 1.32", "Pt -0.95 1.49 0.08", "Pt -2.65 4.58 0.00", "S -0.89 3.56 1.23", "S -2.78 2.60 -1.33", "Pt 2.64 -4.58 0.00", "Pt 0.82 -1.57 0.08", "S 2.64 -2.55 1.23", "S 0.86 -3.70 -1.33", "Pt 2.69 1.55 -0.04", "S 4.40 0.51 1.24", "S 2.55 -0.50 -1.21", "Pt 0.87 4.56 -0.02", "S 2.64 3.56 1.24", "S 0.83 2.46 -1.21", "S -0.89 5.58 -1.27", "Pt 4.38 -1.53 -0.02", "S 4.58 2.64 -1.36", "Pt -4.41 1.53 0.03", "S -2.65 0.50 1.31", "S -4.34 -0.50 -1.22", "Pt -0.88 -4.58 0.03", "Pt -2.60 -1.50 0.09", "S -0.89 -2.55 1.31", "S -2.60 -3.51 -1.22"], "deepest_minimum": ["Nb -1.99 -1.35 -0.14", "Pt -0.76 1.32 -0.15", "Pt -2.63 4.56 -0.09", "S -0.85 3.55 1.13", "S -2.59 2.50 -1.29", "Pt 2.62 -4.51 -0.06", "Pt 0.77 -1.28 -0.02", "S 2.69 -2.48 1.17", "S 0.84 -3.45 -1.24", "Pt 2.61 1.52 -0.16", "S 4.35 0.52 1.13", "S 2.50 -0.48 -1.33", "Pt 0.87 4.55 -0.14", "S 2.60 3.52 1.13", "S 0.86 2.46 -1.37", "S -0.90 5.60 -1.35", "Pt 4.38 -1.49 -0.15", "S 4.43 2.58 -1.29", "Pt -4.34 1.53 -0.02", "S -2.53 0.59 1.22", "S -4.22 -0.55 -1.18", "Pt -0.87 -4.47 0.05", "Pt -2.75 -2.26 1.94", "S -0.47 -2.55 1.60", "S -2.65 -3.45 -1.25"], "top_of_the_path": ["Nb 0.61 0.87 1.06", "Pt -0.99 1.34 -0.57", "Pt -2.62 4.54 0.05", "S -0.77 3.61 1.39", "S -2.83 2.67 -1.41", "Pt 2.65 -4.57 0.10", "Pt 0.78 -1.47 0.23", "S 2.64 -2.54 1.34", "S 0.89 -3.63 -1.22", "Pt 2.66 1.57 -0.07", "S 4.36 0.55 1.25", "S 2.51 -0.53 -1.14", "Pt 0.89 4.55 -0.04", "S 2.65 3.56 1.21", "S 0.92 2.54 -1.41", "S -0.89 5.57 -1.22", "Pt 4.36 -1.52 0.05", "S 4.59 2.63 -1.35", "Pt -4.41 1.54 -0.04", "S -2.50 0.52 1.04", "S -4.39 -0.51 -1.29", "Pt -0.88 -4.56 0.07", "Pt -2.64 -1.54 0.01", "S -0.96 -2.53 1.33", "S -2.60 -3.56 -1.24"]}, "notes_on_the_results": {"doubts": ["The finer k-mesh moved r²SCAN+rVV10's barrier from 0.36 to 0.26 eV, so it probably depends on the cell's size too."]}, "run_times": ["relaxation with r²SCAN+rVV10 in our DFT code (3 atoms): 8 s on 8 vCPUs (AMD EPYC).", "starting structures, relaxed by the learned potential PET-MAD-S 1.6 (46 atoms): 41 s on 4 vCPUs (AMD EPYC).", "r²SCAN+rVV10 relaxations in our DFT code, with searches for lower electronic states, 29 runs (46 to 47 atoms): 76 to 1,033 s each on 16 vCPUs (AMD EPYC, Intel Xeon).", "a search for resting places and paths, by the learned potential PET-MAD-S 1.6 (47 atoms): 1,002 s on 8 vCPUs (AMD EPYC).", "r²SCAN+rVV10 climbing elastic band in our DFT code, with a search for lower electronic states at its top, 8 runs (47 atoms): 575 to 2,881 s each on 16 vCPUs (AMD EPYC, AMD EPYC 9755, Intel Xeon).", "single points in our DFT code, with searches for lower electronic states, by r²SCAN+rVV10, rev-vdW-DF2, RPBE, 6 runs (1 to 47 atoms): 139 to 1,242 s each on 16 vCPUs (AMD EPYC, AMD EPYC 9755, Intel Xeon).", "HSE06+rVV10 single point in our DFT code, started from r²SCAN+rVV10's, with searches for lower electronic states, 3 runs (47 atoms): 26 to 66 s each on one H100.", "single points in our DFT code, with searches for lower electronic states, by r²SCAN+rVV10 (46 atoms): 159 s on 16 vCPUs (AMD EPYC).", "HSE06+rVV10 single point in our DFT code, started from r²SCAN+rVV10's, with searches for lower electronic states, 2 runs (1 to 46 atoms): 42 to 48 s each on one H200.", "r²SCAN+rVV10 relaxation of the solid metal in our DFT code (1 atoms): 19 s on 8 vCPUs (Intel Xeon)."]}